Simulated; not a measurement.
{"formula": "CeTe", "space_group": "Fm-3m", "property": "a calculation that gave no result", "of": {"calculation": "magnetocrystalline anisotropy", "settings": {"functional": "r2SCAN", "self-consistent": false}}, "method": {"name": "magnetocrystalline anisotropy, for the crystal as relaxed in r²SCAN+rVV10", "program": "dft"}, "notes": ["The remaining notes are on the crystal's structure and ground state.", "r²SCAN leaves the 4f electron of trivalent Ce at the Fermi level, which can make an insulator a metal. A partly filled 4f shell has several states in r²SCAN, and a calculation can end in one that is up to 0.1 eV per atom above the lowest.", "r²SCAN+rVV10 can give a metal moments that are too large, or that the real one lacks, and can choose the wrong order."], "caution": "The crystal's structure or ground state is in some doubt; see the notes after the results.", "structure": {"cell": {"a": 6.407}, "sites": [["Ce", "4a", 0, 0, 0], ["Te", "4b", 0.5, 0.5, 0.5]], "relaxed_in": "r²SCAN+rVV10", "starting_structure": "a measured one from the Crystallography Open Database"}, "ground_state": {"method": "r²SCAN+rVV10", "program": "dft", "energy_above_hull_meV_per_atom": 0, "magnetic_order": "ferromagnetic"}, "notes_on_the_results": {"notes": ["No orbital moments are given, since the spins' response to spin–orbit coupling could not be solved. By its cubic symmetry the crystal has no anisotropy of second order.", "The remaining notes are on the crystal's structure and ground state.", "A distortion to a lower symmetry strains the crystal by up to 0.3%, which is averaged out in the structure that is given.", "Spin–orbit coupling takes the ground state's density of states at the Fermi level from 1.01 to 1.99 per eV per atom. So large a change may come from a sharp peak, and is then unreliable."]}, "run_times": {"this_calculation": ["r²SCAN single point with force-theorem magnetic anisotropy, stopped by an error (2 atoms, 8×8×8 k-mesh, spin-polarised): 9 s on 16 vCPUs (AMD EPYC)."]}}